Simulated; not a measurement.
{"formula": "In3SbTe6", "space_group": "P2_1/m", "property": "Bader charges", "method": {"name": "r²SCAN+rVV10, with Bader's analysis of the density", "program": "our DFT code", "known_error": "In our tests on over 100 crystals, our DFT code's and VASP's mean charges of an element differed by 0.01 e in the median, and by about 0.3 e at most, in perchlorates, where our DFT code's match a calculation with all the electrons."}, "notes": ["Sites are numbered by element in the order of the structure's list, and are given only where an element's atoms differ by 0.05 e or more.", "A Bader charge is not an oxidation state: in a salt it's usually smaller, and in an alloy it also counts how the atoms share the space.", "Our own script averages the atoms' charges, and gives any maximum of the density on a bond between two like atoms of a non-metal or metalloid to those atoms.", "The values leave out spin–orbit coupling.", "The remaining notes are on the crystal's structure and ground state.", "Without spin–orbit coupling, a narrow gap in r²SCAN+rVV10 of a compound of Sb, Te, Hg or Tl can be too wide as well as too narrow."], "caution": "The crystal's structure or ground state is in some doubt; see the notes after the results.", "values": {"mean_charges_e": {"In": 0.84, "Sb": 0.55, "Te": -0.51}, "charges_of_unlike_sites_e": {"In1": 0.8, "In2": 0.85, "In3": 0.86, "Te1": -0.4, "Te2": -0.55, "Te3": -0.58, "Te4": -0.51, "Te5": -0.57, "Te6": -0.44}, "mean_basin_volumes_Å3": {"In": 21.8, "Sb": 27.7, "Te": 38.8}}, "structure": {"cell": {"a": 12.422, "b": 4.244, "c": 13.795, "beta": 116.33}, "sites": [["In", "2e", 0.0481, 0.25, 0.3363], ["In", "2e", 0.2968, 0.25, 0.0621], ["In", "2e", 0.649, 0.25, 0.6885], ["Sb", "2e", 0.2598, 0.25, 0.7575], ["Te", "2e", 0.0604, 0.25, 0.8132], ["Te", "2e", 0.2974, 0.25, 0.4362], ["Te", "2e", 0.4969, 0.25, 0.2756], ["Te", "2e", 0.6335, 0.25, 0.0516], ["Te", "2e", 0.8449, 0.25, 0.897], ["Te", "2e", 0.8662, 0.25, 0.4078]], "relaxed_in": "r²SCAN+rVV10", "starting_structure": "a calculated one from the Alexandria database"}, "ground_state": {"method": "r²SCAN+rVV10", "program": "our DFT code", "energy_above_hull_meV_per_atom": 62, "magnetic_order": "none"}, "notes_on_the_results": {"notes": ["The remaining notes are on the crystal's structure and ground state.", "The ground state's band edges weren't searched for again with spin–orbit coupling, so its gap with that may be too wide."]}, "run_times": {"this_property": ["Our DFT code, r²SCAN+rVV10 single point with Bader charges (20 atoms, 70 k-points): 29 s on 16 vCPUs (AMD EPYC)."]}}